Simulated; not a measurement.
{"step": "O3* → O2* + O*", "face": "Rh(211)", "about": "Part of a network of reactions for the thermal atomic layer deposition of Rh on itself. The slab was cut from the crystal at rev-vdW-DF2's lattice (a = 3.811 Å), and is 8.4 Å thick, with its lowest 50% of atoms held. It has (111) terraces three atoms wide, between (100) steps. In rev-vdW-DF2's tests of this slab with Cl, CO and an adatom, a finer k-mesh than the energies' moved an energy of adsorption by up to 0.02 eV (1.3%), a wider cell (where the site was the same) by 0.006 eV (0.4%), and more held layers by 0.03 eV (1.7%), where the percentages are of those energies' mean size. The clean slab has no moment in rev-vdW-DF2, but r²SCAN+rVV10 has a magnetic state that is 2 meV an atom lower, which isn't used.", "method": "Plane-wave PAW DFT in our DFT code. rev-vdW-DF2 made the structures and vibrations, from starts that learned potentials proposed, and r²SCAN+rVV10, optB88-vdW and RPBE are single points on those structures. optB88-vdW is close kin to rev-vdW-DF2, so their agreement shows little, and RPBE has no dispersion, so it binds large fragments too weakly. A star marks what is adsorbed. Each fragment is alone in its cell on a clean face, where a film that grows is crowded and rough. Energies are electronic, with no zero-point energy unless they say so. The slab is Rh72, with its lowest 36 atoms held, in a cell of 1.07 nm² by 25 Å, with a dipole correction. Its k-mesh is 2×2 shifted for structures and 3×3 for energies, which are extrapolated from a Gaussian smearing of 0.2 eV. Each energy had a search for lower electronic states. rev-vdW-DF2's also tested for a magnet, and the other methods have spin only where it found one. Wavenumbers are with the slab held still, so by the reduced mass the stretch of a bond to one of its atoms is too low, by up to about half where that atom is much the lighter. Reactants and products are each at their lowest found, and apart, from runs that aren't among those timed here. For a metal complex that any cycle doses, a whole silane, H2, O2, O3 and N2O, that is only among the forms in which it lands from the gas. Free molecules and solids were relaxed in rev-vdW-DF2 too, in cells and meshes of their own, and each method has one cutoff for them and the slab. Atoms count as bonded within 1.22 times the sum of their covalent radii plus 0.1 Å, and hollows of different stacking aren't told apart.", "search": "The learned potential PET-MAD began 18 scans and 40 guesses with the bonds half made, and refined the lowest, which it also tried at 24 other places. Another learned potential climbed from 32 copies of the lowest tops. DFT tried 2 of the lowest paths, and a lower one may exist. Moves between sites and conformers are taken to be faster than the step. One calculator jumped between all these structures, which is the likely cause of any warning on its trajectory's energy.", "known_errors": ["Against 15 barriers of small molecules on Ru, Rh, Ir and NiAl, derived from measurements (three are those of functionals that match molecular beams, one of them RPBE), the mean absolute error was 0.41 eV (46% of the mean size) in rev-vdW-DF2, 0.50 (55%) in r²SCAN+rVV10, 0.35 (39%) in optB88-vdW and 0.16 (18%) in RPBE. On average rev-vdW-DF2 put the 7 from the gas 0.56 eV (77%) too low, the 5 splittings on the surface 0.29 eV (31%) too low and the 3 recombinations 0.28 eV (22%) too high. In rev-vdW-DF2, 29 differences between them of over 0.2 eV (0.87 on average) were 58% off, and 86% had the right sign. So rev-vdW-DF2 missed our pass mark (0.2 eV and 25%, with differences under 50% off and 85% right in sign). RPBE met it. Trends between faces are barely tested. No measured case had a halogen, a precursor or a large ligand, or was on Mo or a silicide.", "A random 162 steps were searched again on PET-MAD alone, about three times as hard and from another seed. In rev-vdW-DF2 its top was over 0.1 eV lower (about 14% of a typical barrier) in 24, and that much higher in 11. Only 10 of the lower ones were converged saddles that lead to the products, and those were at most 0.5 eV lower.", "As a test of the program alone, VASP made r²SCAN+rVV10 single points on the same structures for 1099 steps of smaller fragments without spin. Its barriers differed from our DFT code's by a mean 0.004 eV (0.6% of their mean size), and by at most 0.03."], "outcome": "On the lowest proposed path DFT found no saddle, and its start relaxed straight to the products. The top is no stationary point: DFT relaxed it with its reacting coordinates held where PET-MAD's path was highest, and with springs on any other bond within the adsorbate that was about to part.", "top_above_the_reactants_eV": {"rev-vdW-DF2": 0.03, "r²SCAN+rVV10": -0.17, "optB88-vdW": 0.03, "RPBE": 0.51, "range": "0.68 eV, 368% of their mean size (0.20 eV without RPBE)"}, "top_above_the_free_molecule_eV": {"rev-vdW-DF2": -3.02, "r²SCAN+rVV10": -3.54, "optB88-vdW": -3.09, "RPBE": -1.87, "range": "1.67 eV, 58% of their mean size (0.52 eV without RPBE)", "signs": "agree"}, "reaction_energy_eV": {"rev-vdW-DF2": -2.81, "r²SCAN+rVV10": -2.96, "optB88-vdW": -2.83, "RPBE": -2.73, "range": "0.23 eV, 8% of their mean size (0.15 eV without RPBE)", "signs": "agree"}, "rates": {"about": "By transition-state theory, at kT/h over the highest in free energy of the top and the two sides, with no tunnelling, diffusion or count of equivalent paths. Where two fragments meet, a constant is per site, and is to be multiplied by both coverages. The adsorbate's atoms vibrate harmonically on a rigid slab, with imaginary modes and those under 50 cm⁻¹ raised to that, which understates the entropy of what is loosely bound.", "°C": [200, 300, 400], "forward": {"rev-vdW-DF2_zero_point_change_to_the_top_eV": 0.0, "rev-vdW-DF2_prefactor_over_the_top_at_300_°C_per_s": "3.8e+11", "log10_rate_constant_per_s": {"rev-vdW-DF2": [11.3, 11.3, 11.4], "r²SCAN+rVV10": [13.0, 13.1, 12.9], "optB88-vdW": [11.2, 11.3, 11.3], "RPBE": [6.2, 7.2, 7.8], "range": [6.8, 5.9, 5.1], "range_without_RPBE": [1.8, 1.8, 1.6]}}, "backward": {"rev-vdW-DF2_zero_point_change_to_the_top_eV": -0.04, "rev-vdW-DF2_prefactor_over_the_top_at_300_°C_per_s": "4.0e+12", "log10_rate_constant_per_s": {"rev-vdW-DF2": [-17.3, -12.1, -8.4], "r²SCAN+rVV10": [-17.2, -11.6, -7.9], "optB88-vdW": [-17.6, -12.3, -8.6], "RPBE": [-21.6, -15.6, -11.3], "range": [4.4, 4.0, 3.4], "range_without_RPBE": [0.4, 0.7, 0.7]}}, "from_the_gas": {"about": "Of an ideal gas that is trapped at every collision, and then either leaves or takes this step, on 15 sites a nm².", "collisions_per_site_and_s_at_10_Pa": [12000.0, 11000.0, 9800.0], "log10_chance_per_collision": {"rev-vdW-DF2": [0.0, 0.0, 0.0], "r²SCAN+rVV10": [0.0, 0.0, 0.0], "optB88-vdW": [0.0, 0.0, 0.0], "RPBE": [0.0, 0.0, 0.0], "range": [0.0, 0.0, 0.0], "range_without_RPBE": [0.0, 0.0, 0.0]}}}, "in_rev-vdW-DF2": {"apart": {"O3*": "O to 1 Rh (×2)", "O*": "O to 2 Rh", "O2*": "O to 1 Rh (×2)"}, "along_the_path": {"top": {"eV_against_the_top_on_the_structures_mesh": 0.0, "parting_O2–O3_Å": 1.45, "bonded": "O to 2 Rh (×2)"}, "after": {"eV_against_the_top_on_the_structures_mesh": -2.06, "parting_O2–O3_Å": 4.12, "bonded": "O to 2 Rh (×2); O to 1 Rh"}}, "at_the_top": {"bonds_to_the_slab_Å": {"O1–Rh(s)": [2.05, 2.08], "O3–Rh(s)": [2.07, 2.1]}, "own_bonds_Å": {"O1–O2": 1.5, "O2–O3": 1.45}, "bader_charge_e": -0.96, "bader_charges_e": {"O1": -0.46, "O2": -0.05, "O3": -0.44}, "work_function_eV": {"clean": 5.15, "with_it": 5.33}, "d_band_centre_of_the_bonded_atoms_when_clean_eV": -1.73, "largest_move_of_a_slab_atom_Å": 0.08, "wavenumbers_cm-1": "380i 128 143 299 336 373 389 478 667", "structure_Å": "O1 0.00 0.00 0.71; O2 -0.69 1.12 1.42; O3 -1.89 1.55 0.72; Rh(s) 0.39 0.27 -1.32; Rh(s) -1.11 -1.58 0.03; Rh(s) -1.71 1.99 -1.32; Rh(s) -3.23 0.14 0.03"}}, "notes": ["In r²SCAN+rVV10 the top lies below the reactants or the products, so the barrier is only the rise to the higher of those."], "doubts": ["Some of these results are doubtful; see the notes after them."], "notes_on_the_results": {"doubts": ["On PET-MAD the molecule broke as it landed in 97 of 112 tries, so it probably also has a faster way to split than this one."]}, "run_times": ["a search for a fragment's poses with the learned potential PET-MAD (75 atoms): 1,243 s on 16 vCPUs (Intel Xeon).", "a search for a step's saddles with the learned potential PET-MAD (75 atoms): 1,900 s on 16 vCPUs (Intel Xeon).", "rev-vdW-DF2 search for a saddle and its ends in our DFT code, with the learned potential PET-MAD choosing the steps, 2 runs (75 atoms): 697 to 1,285 s each on 16 vCPUs (AMD EPYC).", "rev-vdW-DF2 relaxation of a slab in our DFT code (72 atoms): 34 s on 16 vCPUs (AMD EPYC).", "rev-vdW-DF2 single point on a slab in our DFT code, with a search for lower electronic states, 3 runs (72 to 75 atoms): 25 to 748 s each on 16 vCPUs (AMD EPYC).", "r²SCAN+rVV10 single point on a slab in our DFT code, with a search for lower electronic states, 2 runs (72 to 75 atoms): 122 to 210 s each on 16 vCPUs (AMD EPYC).", "optB88-vdW single point on a slab in our DFT code, with a search for lower electronic states, 2 runs (72 to 75 atoms): 38 to 47 s each on 16 vCPUs (AMD EPYC).", "RPBE single point on a slab in our DFT code, with a search for lower electronic states, 2 runs (72 to 75 atoms): 29 to 154 s each on 16 vCPUs (AMD EPYC, Intel Xeon).", "searches for saddles and their ends with a learned potential, and not DFT (75 atoms): 13 s on one shared H100.", "rev-vdW-DF2 force constants of an adsorbate by finite differences in our DFT code (75 atoms): 328 s on 16 vCPUs (AMD EPYC)."]}